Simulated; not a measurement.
{"formula": "Cs2ReBr5F", "space_group": "I4mm", "property": "refractive index and optical absorption", "method": {"name": "r²SCAN+rVV10 by independent particles, moved to HSE06's gap, without excitons, local fields, phonons or spin–orbit coupling", "program": "dft", "known_error": "We have no test on magnets, and in our tests on 54 other crystals with direct gaps over 1.2 eV, it missed the refractive index measured below the gap by 3% on average."}, "notes": ["In a magnet one shift for all transitions is crude, and those within an ion's own shell, which colour many such crystals, are missing. If p, d or f levels of Re form a band edge, spin–orbit coupling mixes them, which can brighten a weak or forbidden transition, though not one that parity forbids, and can shrink the spread between polarisations.", "Spin–orbit coupling, which is left out, may change the gap and this spectrum.", "The onsets share the error of HSE06's gap. In our one test on a magnet of a 4d or 5d metal HSE06's gap was about 2 eV wider than the measured one, and in 44 magnetic insulators of 3d metals it missed by 0.7 eV on average.", "The remaining notes are on the crystal's structure and ground state.", "Without a U, the gap in r²SCAN+rVV10 of a compound with moments on an open d shell can be several times too narrow.", "The magnetic orders were compared without spin–orbit coupling, which is strong on Re, and can change which is lowest.", "r²SCAN+rVV10 can choose the wrong magnetic order, or give one to a crystal that really has none."], "caution": "Some of these results are doubtful; see the notes after them.", "structure": {"cell": {"a": 7.436, "c": 10.583}, "sites": [["Cs", "4b", 0, 0.5, 0], ["Re", "2a", 0, 0, 0.2474], ["Br", "2a", 0, 0, 0.0095], ["Br", "8c", 0.2399, 0.2399, 0.2512], ["F", "2a", 0, 0, 0.4314]], "relaxed_in": "r²SCAN+rVV10", "starting_structure": "a calculated one from the Alexandria database"}, "values": {"refractive_index_at_long_wavelengths": 1.87, "electronic_permittivity": 3.5, "refractive_index_at_589_nm": 1.93, "refractive_index_at_589_nm_by_polarisation": {"across c": 1.97, "along c": 1.85}, "birefringence_at_long_wavelengths": 0.102, "birefringence_at_589_nm": 0.128, "abbe_number": 17, "onset_of_direct_absorption_at_1_per_μm_eV": 3.21, "onset_above_band_gap_eV": 0.35, "onset_of_direct_absorption_at_10_per_μm_eV": 3.25, "direct_absorption_at_589_nm_per_μm": 0, "efficiency_of_an_ideal_solar_cell_0.5_μm_thick_by_direct_absorption_percent": 2.0}, "ground_state": {"method": "r²SCAN+rVV10", "program": "dft", "energy_above_hull_meV_per_atom": 32, "magnetic_order": "antiferromagnetic"}, "notes_on_the_results": {"notes": ["Every transition is moved up by 1.07 eV, which makes the least direct gap 2.89 eV, as in HSE06. The band gap in HSE06 is 2.86 eV, and without phonons nothing is absorbed between the two.", "The transition across r²SCAN+rVV10's least direct gap is forbidden or nearly so: its Kane energy 2|p|²/m is under 0.01 eV. The first transition at that point whose mean Kane energy is 1 eV or more lies 2.87 eV higher.", "Direct absorption that is under 1 per μm, but can still matter in a thick piece, begins at the least direct gap of 2.89 eV.", "Some polarisation reaches 1 per μm at 3.20 eV, and at 3.36 eV all of them do, a spread of 0.15 eV. By axis, it is first reached at 3.20 eV across c and 3.36 eV along c.", "Up to 10 eV, the mean ε₂, smoothed by 0.1 eV, has 7 peaks, of which the lowest in energy and the most prominent are 0.81 at 3.3 eV, 2.1 at 4.3 eV, 2.3 at 6.2 eV and 3.2 at 7.7 eV.", "Sunlight (AM1.5G) offers 2.7 mA/cm² above the band gap of 2.86 eV, of which a film 500 nm thick on a mirror, with no reflection at its front, absorbs 0.9. With only the radiative loss of a perfect absorber with that gap, a film's efficiency would be 2.0%.", "The order of its spins splits polarisations that the given structure makes alike, so the spread of the onsets is unsure, and the birefringence may owe something to that order."]}, "run_times": {"this_property": ["HSE06 single point with band energies (18 atoms, 16 k-points, bands at 5 k-points, spin-polarised): 3.4 min on 16 vCPUs (Intel Xeon).", "r²SCAN+rVV10 single point with independent-particle optics (18 atoms, 64 k-points, 186 bands, k·p interpolation between the k-points, spin-polarised): 3.2 min on 16 vCPUs (Intel Xeon).", "r²SCAN+rVV10 single point with independent-particle optics (18 atoms, 64 k-points, 1 k-point for the optics, 46 empty bands, spin-polarised): 56 s on 16 vCPUs (Intel Xeon).", "Together these used 2.0 vCPU-hours."]}}